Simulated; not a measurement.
{"formula": "ZrMnIr2", "space_group": "P4/mmm", "property": "magnetocrystalline anisotropy and orbital moments", "method": {"name": "r²SCAN with spin–orbit coupling, in the projected form, by second variation, summed by tetrahedra", "program": "dft", "known_error": "On 20 ferromagnetic metals in our tests, given their measured structures and orders, it had the measured easy direction for 16 and the anisotropy constant within a factor of two for 10, but another order can reverse its sign. r²SCAN has no unique form for spins that can tilt. On 60 random magnets with small cells, in the DFT code but with smearing, older PAW data and coarser k-meshes, the spin–orbit part in its multicollinear form, which we trust less, differed from the projected form's by a median of 21%, and had the other sign for 6. In the projected form, second variation came within 10% of self-consistent runs for 56 of the 58 of those that had both."}, "notes": ["With so heavy an element, second variation can be a third off a self-consistent result.", "The anisotropy is for 0 K, and includes the dipolar energy. We haven't tested the orbital moments against measurements.", "The remaining notes are on the crystal's structure and ground state.", "r²SCAN can give a metal moments that are too large, or that the real one lacks, and can choose the wrong order."], "values": {"anisotropy_constant_MJ_per_m3": 2.76, "anisotropy_energy_meV_per_magnetic_atom": 1.1, "easy_axis": "c", "hard_axis": "a", "direction_is_clear_of_the_k_point_error": true, "orbital_moments_μB": {"spins along c": {"Mn": 0.049, "Ir": 0.026}, "spins along b": {"Mn": 0.045, "Ir": 0.007}}}, "structure": {"cell": {"a": 4.192, "c": 3.596}, "sites": [["Zr", "1a", 0, 0, 0], ["Mn", "1c", 0.5, 0.5, 0], ["Ir", "2e", 0, 0.5, 0.5]], "relaxed_in": "r²SCAN", "starting_structure": "a calculated one from the Alexandria database"}, "ground_state": {"method": "r²SCAN", "program": "dft", "energy_above_hull_meV_per_atom": 0, "magnetic_order": "antiferromagnetic"}, "notes_on_the_results": {"notes": ["In the calculated order, spins are parallel out to 3.60 Å, and opposed in half of the Mn–Mn pairs at 4.19 Å and in half at 5.52 Å. The real crystal's pattern can be another.", "Spin–orbit coupling is added to the collinear state by second variation. In r²SCAN the spin moments within atomic spheres are Mn ±3.92; Ir ±0.18 and 0.00 μB.", "The easiest direction is c. Spins along b cost 1.09 meV per magnetic atom more, and along a, the hardest, 4.06. The barrier between the first two is K = 2.76 MJ/m³, to within about 0.08 from the k-points and how they are summed. The order has less symmetry than the crystal, and this is for the domain whose spins are reversed by the shortest step along b and kept by that along a.", "In meV per magnetic atom, the energy along b less that along c is made of +0.93 from spin–orbit coupling in second variation with smearing, +0.03 from removing the smearing and +0.12 from the dipolar fields between the atoms (without a sample's shape). Half the change in each element's spin–orbit energy is Zr −0.20, Mn −0.21, Ir +1.26. That splits what two elements cause together equally between them, and would add up to the first part if second order were exact.", "Orbital moments are means over a site's atoms, projected on orthogonalised (Löwdin) atomic orbitals, in second variation, and positive where parallel to the atom's spin.", "The dipolar part is summed over the spin density of the run without spin–orbit coupling. It leaves out each atom's field on itself, taking an atom to be all the points that lie nearest to it.", "In its projected form, r²SCAN sees the spin density only along the direction that is being tested, so a tilt of the spins away from that direction has no exchange field.", "The finest k-mesh has 13,365 points. The directions' energies are summed on it by tetrahedra, which have no smearing but converge more slowly with the k-mesh. The density, the spin and orbital moments and the elements' shares have a Gaussian smearing of 0.1 eV. The PAW data and the cutoff, of 627 eV, are the defaults of the DFT code."]}, "run_times": {"this_property": ["r²SCAN single point (8 atoms, 495 k-points, spin-polarised): 18 s on 8 vCPUs (Intel Xeon).", "NumPy and SciPy, dipolar sum over the spin density: 2 s on 8 vCPUs (Intel Xeon).", "r²SCAN single point with force-theorem magnetic anisotropy, continued from the converged state, 2 runs (8 atoms, 495 k-points, spin-polarised): 3.5 min (3,960-point k-mesh for the non-self-consistent bands) and 7.5 min (13,365-point k-mesh for the non-self-consistent bands) on 8 vCPUs (Intel Xeon).", "Together these used 91 vCPU-minutes."]}}